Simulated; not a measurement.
{"formula": "YScSi2O7", "space_group": "C2", "property": "dielectric response", "method": {"name": "r²SCAN perturbation theory, at 0 K", "program": "dft", "known_error": "In our tests against measurements, in r²SCAN, electronic permittivities under 5, in transition metals' compounds, were typically 10% off (4 crystals), and static ones under 20 were 4% off (85, mostly measured at room temperature)."}, "notes": ["The indices and the reflectance, at normal incidence, hold well below the gap and above the vibrations, and the polarisability is by Clausius and Mossotti's relation. A single permittivity is a mean over directions, and the single index and the reflectance follow from the mean electronic permittivity. The principal indices are listed lowest first, and the birefringence is their spread.", "Tensors have x along a and y in the plane of a and b, and a Born tensor is that of the atom at its site's listed position, with a row for each direction of the field. An element's sites are numbered in the structure's order.", "The listed frequencies are harmonic, at Γ and transverse, with each degenerate set given once. Stability away from Γ wasn't calculated.", "The static permittivity is for a cell that keeps its shape, so it leaves out any part from a piezoelectric strain.", "The remaining notes are on the crystal's structure and ground state.", "The gap in r²SCAN is typically 20 to 30% too narrow, by our tests."], "values": {"static_permittivity": 9.62, "electronic_permittivity": 3.22, "ionic_permittivity": 6.4, "refractive_index": 1.79, "principal_refractive_indices": [1.754, 1.803, 1.823], "birefringence": 0.068, "reflectance_below_the_gap": 0.081, "electronic_polarisability_Å3_per_formula_unit": 13.6, "static_permittivity_tensor": [[10.5, 0, -0.76], [0, 9.06, 0], [-0.76, 0, 9.31]], "electronic_permittivity_tensor": [[3.31, 0, 0.05], [0, 3.25, 0], [0.05, 0, 3.09]], "born_charges_e": [{"site": "Y", "mean": 3.73, "tensor": [[3.98, 0, 0.27], [0, 3.94, 0], [0.24, 0, 3.28]]}, {"site": "Sc", "mean": 3.75, "tensor": [[4.12, 0, 0.04], [0, 3.84, 0], [0.15, 0, 3.3]]}, {"site": "Si", "mean": 3.53, "tensor": [[3.52, -0.01, 0], [-0.03, 3.36, 0.08], [-0.09, 0.04, 3.71]]}, {"site": "O1", "mean": -1.99, "tensor": [[-3.12, 0, 0.53], [0, -1.33, 0], [0.5, 0, -1.5]]}, {"site": "O2", "mean": -2.12, "tensor": [[-1.67, -0.02, -0.64], [0.01, -2.13, 0], [-0.59, 0.01, -2.55]]}, {"site": "O3", "mean": -2.06, "tensor": [[-1.99, -0.25, -0.03], [-0.3, -2.36, -0.79], [-0.03, -0.73, -1.83]]}, {"site": "O4", "mean": -2.1, "tensor": [[-2.34, -0.05, 0.24], [-0.15, -2.09, -0.68], [0.27, -0.68, -1.86]]}], "infrared_active_frequencies_cm-1": [125, 164, 171, 196, 200, 210, 253, 293, 305, 307, 336, 376, 379, 380, 389, 429, 481, 485, 507, 507, 544, 572, 668, 847, 885, 915, 922, 927, 953, 1065], "permittivity_that_each_adds": [0.6, 0.25, 0.07, 0.09, 0.27, 0.33, 0.08, 1.18, 0.01, 0.51, 1.04, 0.01, 0.14, 0.03, 0.14, 0.03, 0.3, 0.01, 0.06, 0.15, 0.24, 0.05, 0.0, 0.11, 0.3, 0.32, 0.01, 0.0, 0.0, 0.08], "other_optical_frequencies_cm-1": [], "highest_polar_longitudinal_frequency_cm-1": 1128}, "structure": {"cell": {"a": 6.716, "b": 8.68, "c": 4.683, "beta": 101.65}, "sites": [["Y", "2a", 0, 0, 0], ["Sc", "2a", 0, 0.3885, 0], ["Si", "4c", 0.2197, 0.7048, 0.4138], ["O", "2b", 0, 0.7426, 0.5], ["O", "4c", 0.1169, 0.2, 0.2804], ["O", "4c", 0.2144, 0.546, 0.2268], ["O", "4c", 0.2437, 0.3515, 0.7873]], "relaxed_in": "r²SCAN", "starting_structure": "a calculated one from the Materials Project"}, "ground_state": {"method": "r²SCAN", "program": "dft", "energy_above_hull_meV_per_atom": 0, "magnetic_order": "none"}, "notes_on_the_results": {"notes": ["Of the 6.40 that the ions add to the mean permittivity, 1.18 comes from the vibration at 293 cm⁻¹ (kinetic energy 45% O and 44% Sc), 1.04 from that at 336 cm⁻¹ (50% O and 34% Sc) and 0.60 from that at 125 cm⁻¹ (61% Y, 20% Sc and 15% O). The polar vibrations' mean frequency, weighted by what each adds and taken over inverse squares, is 250 cm⁻¹.", "The lowest optical vibration's kinetic energy is 61% Y, 20% Sc and 15% O, and the highest one's 87% O and 13% Si."]}, "run_times": {"this_property": ["r²SCAN DFPT Γ-point phonons, permittivity and Born charges with their ground state (11 atoms, 75 k-points, further k-points of its own for the field's response): 19 s on 16 vCPUs (AMD EPYC)."]}}